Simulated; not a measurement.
{"formula": "Rb2CoBr2F2", "space_group": "C2/m", "property": "relaxed structure and formation energy", "method": {"name": "r²SCAN+U+rVV10 (U = 2.3 eV on Co)", "program": "dft", "known_error": "On oxides and halides with a U in our tests, it missed measured formation enthalpies by 0.03 eV per atom and volumes by 2% on average. Its competing phases and elements may have used any of our builds. Put on one zero, their energies agreed within 0.13 meV per atom in nine of ten, but about one magnetic run in fifty ended in another state."}, "notes": ["A learned potential took the relaxation's first steps, and DFT finished it. No distortion of lower symmetry was looked for, except any that an order of spins or orbitals brings, so the crystal may be unstable against one.", "The hull is built from a list of measured and predicted phases of these elements, in the same method. Most of those were relaxed by a learned potential and then loosely by DFT, which in a few left the potential's cell as it was.", "The energies of the metals with a U, and of O₂, F₂ and Cl₂, each have a shift that is fitted to measured formation enthalpies.", "In our tests on fluorides of Cr and Co, the method favoured the metal's higher valence by about 0.2 eV per metal atom, which bears on the energy above the hull.", "The formation energy is relative to bcc Rb, Co's fitted energy, solid Br₂ and F₂'s fitted energy.", "Our list of phases has no other structure of this formula, so none was compared.", "In our tests on five chlorides and bromides, the gap in r²SCAN with a U was up to 1.5 eV too narrow. We have tested no fluoride, whose gap may be several eV too narrow.", "r²SCAN+U+rVV10 can choose the wrong magnetic order, or give one to a crystal that really has none."], "caution": "Some of these results are doubtful; see the notes after them.", "values": {"formation_energy_eV_per_atom": -2.096, "energy_above_hull_meV_per_atom": 52, "band_gap_eV": 3.54, "gap_is_direct": false, "least_direct_gap_eV": 3.56, "density_g_per_cm3": 4.2, "volume_Å3_per_atom": 24.15, "magnetic_order": "ferromagnetic", "kind_of_order_is_decided_in_this_method": false, "net_moment_μB_per_formula_unit": 3.0, "dimensions_of_bonding": 3, "is_polar": false, "nearest_neighbours_Å": {"Co–F": 1.92, "Rb–F": 2.69, "Co–Br": 2.73}, "neighbours": {"Rb": "3 F (2 at 2.69 and 1 at 2.75 Å) and 5 Br (1 at 3.49, 2 at 3.53 and 2 at 3.59 Å)", "Co": "2 F at 1.92 Å (180° apart) and 4 Br at 2.73 Å [CoF₂Br₄ octahedron, angles 85 to 95°]", "Br": "2 Co at 2.73 Å (95° apart) and 5 Rb (1 at 3.49, 2 at 3.53 and 2 at 3.59 Å)", "F": "1 Co at 1.92 Å and 3 Rb (2 at 2.69 and 1 at 2.75 Å)"}, "shortest_distances_of_other_pairs_Å": {"Rb–Co": 3.89}, "lowest_mixture_of_other_formulas": [{"formula": "RbCoF3", "space_group": "Pm-3m", "share_of_atoms": 0.476, "formation_energy_eV_per_atom": -2.688, "structure_is_by_analogy": true}, {"formula": "Rb3CoBr5", "space_group": "I4/mcm", "share_of_atoms": 0.429, "formation_energy_eV_per_atom": -1.582, "structure_is_by_analogy": true}, {"formula": "RbBr", "space_group": "Pm-3m", "share_of_atoms": 0.095, "formation_energy_eV_per_atom": -1.985, "structure_is_from": "the Materials Project"}], "energy_above_that_mixture_meV_per_atom": 52}, "structure": {"cell": {"a": 12.915, "b": 4.047, "c": 7.546, "beta": 120.99}, "sites": [["Rb", "4i", 0.1835, 0, 0.7218], ["Co", "2a", 0, 0, 0], ["Br", "4i", 0.4552, 0, 0.7259], ["F", "4i", 0.165, 0, 0.069]], "relaxed_in": "r²SCAN+U+rVV10 (U = 2.3 eV on Co)", "before_relaxation": {"source": "a calculated one from the Alexandria database", "space_group": "C2/m", "cell": {"a": 13.284, "b": 4.135, "c": 7.693, "beta": 120.64}, "sites": [["Rb", "4i", 0.1872, 0, 0.725], ["Co", "2a", 0, 0, 0], ["Br", "4i", 0.4567, 0, 0.7297], ["F", "4i", 0.1621, 0, 0.0687]]}}, "notes_on_the_results": {"notes": ["Another state ties with parallel spins, which are shown by convention.", "Through its 4 Br and 2 F, Co shares edges with 2 Co. That count leaves out Rb.", "The RbBr in the mixture lies 3 meV per atom below its usual form, which is in space group Fm-3m (COD 9009737).", "The magnetic order is undecided, since the lowest states are too close to rank with confidence.", "Occupations of the d shells' natural orbitals, out of 1 for each spin, with U = 2.3 eV on Co: Co, majority 1.00 × 4, 0.98 and minority 1.00, 0.99, 0.14, 0.08, 0.04.", "The electrons with a U may settle in several states, and this is the lowest that a search found in this cell.", "The band gap is indirect, from the zone-boundary point k = (0.5, 0.5, 0) to the zone-boundary point k = (1, 0, 0). Both edges of the gap belong to the minority spin. The least direct gap within one spin lies at a point near k = (0, 0.47, 0). Here k is in the reciprocal axes of the conventional cell."]}, "run_times": {"relaxation_and_ground_state": ["The learned potential PET-OMat, first guess at the structure, which DFT may not use (7 atoms): 18 s on 4 vCPUs (AMD EPYC).", "r²SCAN+U+rVV10 single point, 14 runs: from 5 s (7 atoms, 36 k-points, spin-polarised, light settings) to 30 s (7 atoms, 54 k-points, spin-polarised) on 4 vCPUs (Intel Xeon), summing to 3.6 min.", "r²SCAN+U+rVV10 single point, 4 runs (spin-polarised): from 13 s (14 atoms, 36 k-points, light settings) to 35 s (7 atoms, 225 k-points) on 16 vCPUs (Intel Xeon), summing to 93 s.", "r²SCAN+U+rVV10 search for the lowest filling of the orbitals, 2 runs (7 atoms, spin-polarised, light settings): 23 s (24 k-points) and 61 s (16 k-points) on 4 vCPUs (Intel Xeon).", "r²SCAN+U+rVV10 relaxation (7 atoms, 54 k-points, spin-polarised, 6 steps): 18 s on 16 vCPUs (Intel Xeon).", "r²SCAN+U+rVV10 single point with band energies, 3 runs (7 atoms, 240 k-points, spin-polarised): from 15 s (bands at 116 k-points) to 17 s (bands at 37 k-points) on 16 vCPUs, summing to 48 s.", "Together these used 64 vCPU-minutes."]}}